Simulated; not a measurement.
{"material": "Ti₂Ga₃ on AlSb(001)", "family": "metallic compounds on III–V and II–VI semiconductors", "design": {"semiconductor": "AlSb", "face": "(001)", "contact": "Ti2Ga3"}, "name": "Ti₂Ga₃ on AlSb(001)", "semiconductor": "AlSb", "semiconductor_face": "(001)", "contact": "Ti2Ga3", "contact_structure": "relaxed from COD 1522704", "contact_space_group": "P4/m", "spin": "none, so any magnetic order is left out", "terminating_element": null, "segregated_element": null, "method": "Periodic cells of alternating semiconductor and contact, each with two interfaces and its own orientation of the contact, which takes the strain. The learned potential PET-MAD chose each cell's endings and arrangement. Our DFT code then relaxed all but the semiconductor's middle in r²SCAN (PAW, 480 eV). A barrier joins r²SCAN's Fermi level to the bulk's HSE06 band edges through the electrostatic potential in that middle, with spin–orbit coupling in the valence edge. It and the interface energy are means of the cell's two interfaces. The interface energy is against the bulk semiconductor and the strained contact, whose strain energy is the learned potential's, at the chemical potentials given, which are in the middle of any range that is left free, and against the pure element for any added atoms. That with no reservoir has each cell at the potentials that favour it least, of those that the two crystals allow. A relaxation has settled once its forces are under 0.12 eV/Å and the next step promises under 0.03 eV, or once they are under 0.35 eV/Å and two steps have gained under 0.03 eV.", "check_against_measurements": {"summary": "This method failed its comparison with measurements on such contacts. Against 47 published barriers of cleanly laid contacts on III–V crystals, nearly all pure metals and two on an antimony-covered face, it was 0.30 eV off (root mean square), and 0.19 eV too low on average. The difference between two contacts on one crystal was 0.22 eV off, which is worse than the 0.17 eV of predicting none, though the difference between two semiconductors under one metal did beat that. These compounds, the ordered alloys and interface energies are unchecked. So these values are this method's, and aren't known to be a real contact's.", "properties": {}}, "notes": ["every interface is clean and at 0 K; the search lets the outer 3 to 4 Å of each crystal mix, which for a reactive metal can take up most or all of the contact, as that may be only 11 Å thick", "the search is short and can miss the lowest arrangement, and the barriers have no image lowering or band bending", "the k-mesh is shifted to leave out the zone's centre, so states at a band's very edge aren't sampled; a negative barrier means that the Fermi level lies in the band, and its size is rough", "VASP supplied the band edges' small steps from the k-mesh to the true extrema, and the spin–orbit shift"], "electron_barrier_eV": 1.03, "hole_barrier_eV": 0.54, "hse06_band_gap_eV": 1.57, "interface_energy_J_per_m2": 1.18, "interface_energy_with_no_reservoir_J_per_m2": 1.46, "values_are": "means over the cells", "cells_without_a_result": 0, "barrier_standard_error_eV": 0.17, "barrier_standard_error_is": "from the difference between a cell's two interfaces", "chemical_potentials_against_the_elements_eV": {"Al": -0.27, "Sb": -0.27, "Ti": -0.64, "Ga": -0.43}, "cells": [{"contact_face": "(001)", "contact_strains_percent": [-1.0, -1.0], "area_angstrom2": 38.2, "formula": "Al15Ga18Sb16Ti14", "electron_barrier_eV": 1.18, "hole_barrier_eV": 0.39, "interface_energy_J_per_m2": 1.15, "rough_electron_barriers_at_the_semiconductors_upper_and_lower_faces_from_the_field_in_its_middle_eV": [1.52, 0.83], "k_mesh": [4, 4, 1], "largest_force_eV_per_angstrom": 0.076, "relaxation_settled": true, "thickest_mixed_layer_angstrom": 0.0, "contact_atoms": 32, "contact_atoms_over_3.6_angstrom_from_the_semiconductors": 21, "structure_from_the_learned_potential": {"lattice_angstrom": [[4.37, 4.37, 0.0], [-4.37, 4.37, 0.0], [3.477, 0.726, 36.913]], "species": ["Ga", "Ga", "Ga", "Ga", "Ga", "Ti", "Ti", "Ti", "Ga", "Sb", "Sb", "Al", "Al", "Sb", "Sb", "Al", "Al", "Sb", "Sb", "Al", "Al", "Sb", "Sb", "Al", "Al", "Sb", "Sb", "Al", "Al", "Sb", "Sb", "Al", "Al", "Sb", "Sb", "Al", "Al", "Sb", "Sb", "Al", "Ti", "Ti", "Ti", "Ga", "Ga", "Ga", "Ga", "Ga", "Ti", "Ti", "Ti", "Ti", "Ga", "Ga", "Ga", "Ga", "Ga", "Ga", "Ti", "Ti", "Ti", "Ti", "Ga"], "cartesian_positions_angstrom": [[1.368, 3.232, -13.817], [0.428, 5.763, -13.772], [-1.347, 2.298, -13.781], [3.911, 3.943, -13.722], [-2.111, 4.81, -13.716], [1.33, 7.343, -11.79], [-1.637, 6.65, -11.785], [-0.178, 3.979, -11.78], [0.03, 1.285, -11.705], [2.072, 4.695, -10.22], [-2.086, 4.701, -9.813], [4.256, 4.29, -8.593], [0.119, 4.321, -8.392], [0.001, 2.096, -6.965], [0.002, 6.556, -6.944], [-2.185, 2.185, -5.408], [2.185, 2.185, -5.408], [-2.185, 4.37, -3.863], [2.185, 4.37, -3.863], [0.0, 0.0, -2.318], [0.0, 4.37, -2.318], [0.0, 2.185, -0.772], [0.0, 6.555, -0.772], [2.185, 6.555, 0.772], [2.185, 2.185, 0.772], [-2.185, 4.37, 2.318], [2.185, 4.37, 2.318], [0.0, 0.0, 3.863], [0.0, 4.37, 3.863], [0.0, 2.185, 5.408], [0.0, 6.555, 5.408], [-2.184, 2.082, 6.969], [2.174, 2.289, 6.978], [-2.178, 4.363, 8.384], [2.564, 4.379, 8.598], [0.168, 4.418, 9.624], [-3.202, 4.211, 10.856], [-0.334, 2.266, 11.188], [-0.361, 6.295, 11.547], [3.198, 4.315, 13.015], [-2.36, 2.743, 13.103], [-2.849, 5.759, 13.132], [0.387, 4.166, 13.192], [-1.362, 4.703, 15.096], [-3.898, 3.956, 15.101], [-0.41, 2.158, 15.117], [2.16, 3.055, 15.142], [1.376, 5.601, 15.171], [3.174, 4.633, 17.163], [-2.928, 5.711, 17.122], [0.367, 4.013, 17.117], [-2.283, 2.902, 17.125], [-0.421, 6.502, 17.15], [2.13, 3.055, 19.136], [-1.332, 4.672, 19.132], [-0.418, 2.139, 19.133], [-3.854, 3.939, 19.133], [1.398, 5.573, 19.147], [3.18, 4.644, 21.128], [-2.912, 5.712, 21.108], [0.36, 3.976, 21.159], [-2.308, 2.918, 21.157], [-0.423, 6.488, 21.185]]}, "structure_relaxed_in_r2scan": {"lattice_angstrom": [[4.37, 4.37, 0.0], [-4.37, 4.37, 0.0], [3.518, 0.706, 36.926]], "species": ["Ga", "Ga", "Ga", "Ga", "Ga", "Ti", "Ti", "Ti", "Ga", "Sb", "Sb", "Al", "Al", "Sb", "Sb", "Al", "Al", "Sb", "Sb", "Al", "Al", "Sb", "Sb", "Al", "Al", "Sb", "Sb", "Al", "Al", "Sb", "Sb", "Al", "Al", "Sb", "Sb", "Al", "Al", "Sb", "Sb", "Al", "Ti", "Ti", "Ti", "Ga", "Ga", "Ga", "Ga", "Ga", "Ti", "Ti", "Ti", "Ti", "Ga", "Ga", "Ga", "Ga", "Ga", "Ga", "Ti", "Ti", "Ti", "Ti", "Ga"], "cartesian_positions_angstrom": [[1.309, 3.27, -13.826], [0.394, 5.784, -13.789], [-1.409, 2.304, -13.79], [3.839, 3.959, -13.769], [-2.149, 4.824, -13.764], [1.221, 7.506, -11.841], [-1.702, 6.629, -11.804], [-0.22, 3.977, -11.769], [0.026, 1.313, -11.813], [2.124, 4.601, -10.207], [-2.104, 4.708, -9.794], [4.266, 4.308, -8.527], [0.117, 4.31, -8.416], [0.002, 2.11, -6.946], [0.009, 6.533, -6.945], [-2.185, 2.185, -5.408], [2.185, 2.185, -5.408], [-2.185, 4.37, -3.863], [2.185, 4.37, -3.863], [0.0, 0.0, -2.318], [0.0, 4.37, -2.318], [0.0, 2.185, -0.772], [0.0, 6.555, -0.772], [2.185, 6.555, 0.772], [2.185, 2.185, 0.772], [-2.185, 4.37, 2.318], [2.185, 4.37, 2.318], [0.0, 0.0, 3.863], [0.0, 4.37, 3.863], [0.0, 2.185, 5.408], [0.0, 6.555, 5.408], [-2.178, 2.1, 6.952], [2.18, 2.301, 6.966], [-2.123, 4.376, 8.373], [2.607, 4.4, 8.575], [0.222, 4.41, 9.623], [-3.117, 4.201, 10.853], [-0.349, 2.255, 11.167], [-0.344, 6.306, 11.517], [3.143, 4.309, 13.039], [-2.346, 2.723, 13.103], [-2.899, 5.751, 13.121], [0.34, 4.181, 13.173], [-1.381, 4.712, 15.081], [-3.926, 3.943, 15.09], [-0.424, 2.154, 15.121], [2.144, 3.048, 15.141], [1.359, 5.594, 15.162], [3.147, 4.609, 17.16], [-2.934, 5.696, 17.108], [0.366, 4.016, 17.109], [-2.292, 2.906, 17.106], [-0.433, 6.495, 17.148], [2.104, 3.048, 19.122], [-1.344, 4.653, 19.123], [-0.435, 2.135, 19.116], [-3.874, 3.928, 19.118], [1.393, 5.575, 19.135], [3.157, 4.622, 21.106], [-2.916, 5.695, 21.074], [0.361, 3.978, 21.166], [-2.332, 2.919, 21.146], [-0.437, 6.48, 21.166]]}}, {"contact_face": "(100)", "contact_strains_percent": [3.6, -1.0], "area_angstrom2": 76.4, "formula": "Al28Ga43Sb31Ti31", "electron_barrier_eV": 0.89, "hole_barrier_eV": 0.68, "interface_energy_J_per_m2": 1.21, "k_mesh": [4, 2, 1], "largest_force_eV_per_angstrom": 0.08, "relaxation_settled": true, "thickest_mixed_layer_angstrom": 1.2, "contact_atoms": 74, "contact_atoms_over_3.6_angstrom_from_the_semiconductors": 50, "structure_from_the_learned_potential": {"lattice_angstrom": [[4.37, 4.37, 0.0], [-8.74, 8.74, 0.0], [-4.501, 3.385, 38.059]], "species": ["Ga", "Ga", "Ga", "Ga", "Ga", "Ga", "Ga", "Ga", "Ga", "Ti", "Ti", "Ti", "Ga", "Ga", "Ti", "Ti", "Ti", "Ga", "Ga", "Sb", "Sb", "Sb", "Sb", "Al", "Al", "Al", "Al", "Sb", "Sb", "Sb", "Sb", "Al", "Al", "Al", "Al", "Sb", "Sb", "Sb", "Sb", "Al", "Al", "Al", "Al", "Sb", "Sb", "Sb", "Sb", "Al", "Al", "Al", "Al", "Sb", "Sb", "Sb", "Sb", "Al", "Al", "Al", "Al", "Sb", "Sb", "Sb", "Sb", "Al", "Al", "Al", "Al", "Sb", "Sb", "Sb", "Sb", "Al", "Al", "Al", "Al", "Ga", "Sb", "Sb", "Ti", "Ga", "Sb", "Ga", "Ti", "Ti", "Ti", "Ga", "Ga", "Ga", "Ti", "Ti", "Ti", "Ga", "Ga", "Ga", "Ti", "Ti", "Ti", "Ga", "Ga", "Ga", "Ti", "Ti", "Ti", "Ga", "Ga", "Ga", "Ga", "Ga", "Ga", "Ga", "Ga", "Ga", "Ti", "Ti", "Ti", "Ga", "Ga", "Ga", "Ti", "Ti", "Ti", "Ga", "Ga", "Ga", "Ti", "Ti", "Ti", "Ga", "Ga", "Ga", "Ti", "Ti", "Ti"], "cartesian_positions_angstrom": [[-6.422, 10.696, -14.485], [-0.607, 4.915, -14.466], [-3.516, 7.788, -14.468], [-3.6, 10.482, -13.939], [2.251, 4.768, -13.856], [-0.772, 7.754, -13.876], [-2.245, 3.282, -13.277], [-5.123, 6.16, -13.317], [-8.006, 9.085, -13.183], [0.608, 3.238, -12.6], [-2.272, 6.13, -12.516], [-5.211, 8.987, -12.483], [-5.37, 11.642, -11.95], [0.319, 5.887, -11.864], [-2.726, 11.272, -11.699], [-1.295, 1.374, -11.589], [0.101, 8.548, -11.559], [-4.431, 6.633, -10.911], [1.242, 1.454, -10.783], [-2.595, 8.619, -10.637], [-1.711, 4.0, -10.439], [1.799, 4.127, -9.829], [-6.243, 8.274, -9.527], [-4.326, 4.405, -8.87], [4.271, 4.57, -8.746], [-3.963, 8.76, -8.257], [-0.276, 4.445, -8.204], [-0.039, 2.157, -6.905], [-0.023, 6.743, -6.966], [-4.314, 6.428, -6.98], [-4.359, 11.078, -6.997], [-2.185, 10.925, -5.408], [2.185, 2.185, -5.408], [-2.185, 2.185, -5.408], [-2.185, 6.555, -5.408], [-6.555, 8.74, -3.863], [2.185, 4.37, -3.863], [-2.185, 4.37, -3.863], [-2.185, 8.74, -3.863], [0.0, 8.74, -2.318], [-4.37, 8.74, -2.318], [0.0, 0.0, -2.318], [0.0, 4.37, -2.318], [-4.37, 6.555, -0.772], [-4.37, 10.925, -0.772], [0.0, 2.185, -0.772], [0.0, 6.555, -0.772], [-2.185, 2.185, 0.772], [-2.185, 6.555, 0.772], [-2.185, 10.925, 0.772], [2.185, 2.185, 0.772], [-2.185, 4.37, 2.318], [-2.185, 8.74, 2.318], [-6.555, 8.74, 2.318], [2.185, 4.37, 2.318], [0.0, 0.0, 3.863], [0.0, 4.37, 3.863], [-4.37, 4.37, 3.863], [-4.37, 8.74, 3.863], [0.0, 2.185, 5.408], [0.0, 6.555, 5.408], [-4.37, 6.555, 5.408], [-4.37, 10.925, 5.408], [-2.197, 10.854, 6.976], [2.206, 2.165, 6.97], [-2.215, 2.221, 6.876], [-2.151, 6.645, 6.988], [-2.339, 4.39, 8.401], [2.143, 4.44, 8.407], [-6.484, 8.656, 8.503], [-2.192, 8.77, 8.693], [-0.123, 4.103, 9.799], [-8.767, 8.716, 9.898], [-4.243, 5.264, 10.119], [-4.767, 8.084, 10.572], [0.94, 2.347, 11.178], [-0.903, 6.148, 11.382], [-4.539, 10.746, 11.304], [-2.152, 8.653, 11.522], [-3.723, 3.844, 12.359], [3.405, 5.228, 12.384], [-6.463, 6.865, 12.395], [-3.803, 6.506, 12.646], [-6.695, 9.532, 12.963], [-1.024, 3.726, 13.022], [1.603, 3.356, 13.69], [-4.065, 9.068, 13.748], [-1.368, 6.322, 13.988], [-4.268, 11.867, 14.037], [1.35, 6.167, 14.043], [-1.396, 9.122, 14.184], [-3.058, 4.548, 14.884], [-5.884, 7.461, 14.878], [-0.075, 1.641, 14.943], [-6.02, 10.251, 15.595], [-0.215, 4.41, 15.644], [-3.169, 7.297, 15.704], [2.554, 4.272, 15.981], [-0.37, 7.2, 16.127], [-3.275, 10.088, 16.043], [-2.11, 2.528, 16.742], [-5.024, 5.447, 16.821], [-7.925, 8.356, 16.742], [0.726, 2.436, 17.352], [-2.204, 5.341, 17.358], [-5.114, 8.271, 17.356], [0.649, 5.246, 17.988], [-2.3, 8.175, 18.024], [-5.199, 11.088, 17.969], [3.468, 5.184, 18.615], [0.557, 8.094, 18.655], [-2.368, 11.02, 18.637], [-1.009, 3.622, 19.202], [-3.928, 6.536, 19.238], [-6.835, 9.452, 19.205], [1.638, 3.35, 19.921], [-1.274, 6.271, 19.949], [-4.191, 9.191, 19.955], [1.498, 6.119, 20.319], [-1.422, 9.043, 20.336], [-4.334, 11.954, 20.307], [-0.085, 1.629, 21.111], [-3.009, 4.535, 21.114], [-5.923, 7.456, 21.113], [-0.239, 4.387, 21.826], [-3.142, 7.323, 21.884], [-6.059, 10.234, 21.852], [2.552, 4.26, 22.206], [-0.372, 7.162, 22.261], [-3.292, 10.097, 22.261], [-2.114, 2.535, 22.988], [-5.001, 5.448, 23.008], [-7.912, 8.357, 22.978]]}, "structure_relaxed_in_r2scan": {"lattice_angstrom": [[4.37, 4.37, 0.0], [-8.74, 8.74, 0.0], [-4.513, 3.364, 38.056]], "species": ["Ga", "Ga", "Ga", "Ga", "Ga", "Ga", "Ga", "Ga", "Ga", "Ti", "Ti", "Ti", "Ga", "Ga", "Ti", "Ti", "Ti", "Ga", "Ga", "Sb", "Sb", "Sb", "Sb", "Al", "Al", "Al", "Al", "Sb", "Sb", "Sb", "Sb", "Al", "Al", "Al", "Al", "Sb", "Sb", "Sb", "Sb", "Al", "Al", "Al", "Al", "Sb", "Sb", "Sb", "Sb", "Al", "Al", "Al", "Al", "Sb", "Sb", "Sb", "Sb", "Al", "Al", "Al", "Al", "Sb", "Sb", "Sb", "Sb", "Al", "Al", "Al", "Al", "Sb", "Sb", "Sb", "Sb", "Al", "Al", "Al", "Al", "Ga", "Sb", "Sb", "Ti", "Ga", "Sb", "Ga", "Ti", "Ti", "Ti", "Ga", "Ga", "Ga", "Ti", "Ti", "Ti", "Ga", "Ga", "Ga", "Ti", "Ti", "Ti", "Ga", "Ga", "Ga", "Ti", "Ti", "Ti", "Ga", "Ga", "Ga", "Ga", "Ga", "Ga", "Ga", "Ga", "Ga", "Ti", "Ti", "Ti", "Ga", "Ga", "Ga", "Ti", "Ti", "Ti", "Ga", "Ga", "Ga", "Ti", "Ti", "Ti", "Ga", "Ga", "Ga", "Ti", "Ti", "Ti"], "cartesian_positions_angstrom": [[-6.439, 10.687, -14.501], [-0.633, 4.911, -14.49], [-3.534, 7.773, -14.444], [-3.572, 10.471, -13.925], [2.262, 4.779, -13.849], [-0.816, 7.799, -13.874], [-2.274, 3.258, -13.309], [-5.152, 6.154, -13.294], [-8.032, 9.057, -13.216], [0.578, 3.253, -12.668], [-2.282, 6.144, -12.536], [-5.223, 8.993, -12.525], [-5.385, 11.612, -11.974], [0.308, 5.868, -11.905], [-2.756, 11.28, -11.671], [-1.291, 1.37, -11.576], [0.101, 8.492, -11.544], [-4.459, 6.617, -10.886], [1.27, 1.468, -10.806], [-2.585, 8.621, -10.617], [-1.705, 4.002, -10.47], [1.829, 4.112, -9.838], [-6.235, 8.289, -9.525], [-4.33, 4.418, -8.851], [4.296, 4.567, -8.756], [-3.957, 8.776, -8.258], [-0.277, 4.424, -8.233], [-0.034, 2.154, -6.906], [-0.019, 6.73, -6.986], [-4.316, 6.449, -6.963], [-4.358, 11.092, -6.997], [-2.185, 10.925, -5.408], [2.185, 2.185, -5.408], [-2.185, 2.185, -5.408], [-2.185, 6.555, -5.408], [-6.555, 8.74, -3.863], [2.185, 4.37, -3.863], [-2.185, 4.37, -3.863], [-2.185, 8.74, -3.863], [0.0, 8.74, -2.318], [-4.37, 8.74, -2.318], [0.0, 0.0, -2.318], [0.0, 4.37, -2.318], [-4.37, 6.555, -0.772], [-4.37, 10.925, -0.772], [0.0, 2.185, -0.772], [0.0, 6.555, -0.772], [-2.185, 2.185, 0.772], [-2.185, 6.555, 0.772], [-2.185, 10.925, 0.772], [2.185, 2.185, 0.772], [-2.185, 4.37, 2.318], [-2.185, 8.74, 2.318], [-6.555, 8.74, 2.318], [2.185, 4.37, 2.318], [0.0, 0.0, 3.863], [0.0, 4.37, 3.863], [-4.37, 4.37, 3.863], [-4.37, 8.74, 3.863], [0.0, 2.185, 5.408], [0.0, 6.555, 5.408], [-4.37, 6.555, 5.408], [-4.37, 10.925, 5.408], [-2.191, 10.876, 6.965], [2.212, 2.187, 6.995], [-2.217, 2.215, 6.884], [-2.147, 6.64, 6.978], [-2.324, 4.395, 8.406], [2.153, 4.466, 8.452], [-6.441, 8.655, 8.501], [-2.177, 8.782, 8.655], [-0.125, 4.094, 9.845], [-8.704, 8.76, 9.916], [-4.198, 5.24, 10.17], [-4.849, 8.099, 10.68], [0.914, 2.368, 11.246], [-0.969, 6.151, 11.391], [-4.57, 10.762, 11.255], [-2.174, 8.659, 11.437], [-3.73, 3.814, 12.363], [3.392, 5.21, 12.431], [-6.5, 6.831, 12.424], [-3.821, 6.509, 12.699], [-6.676, 9.524, 12.948], [-1.03, 3.71, 13.025], [1.592, 3.352, 13.75], [-4.074, 9.055, 13.75], [-1.368, 6.31, 13.987], [-4.273, 11.838, 14.042], [1.344, 6.18, 14.065], [-1.398, 9.119, 14.166], [-3.066, 4.559, 14.891], [-5.882, 7.458, 14.887], [-0.066, 1.632, 14.98], [-6.026, 10.237, 15.611], [-0.206, 4.405, 15.66], [-3.185, 7.296, 15.685], [2.562, 4.276, 15.98], [-0.371, 7.206, 16.114], [-3.275, 10.078, 16.034], [-2.11, 2.537, 16.766], [-5.032, 5.441, 16.832], [-7.936, 8.336, 16.761], [0.726, 2.422, 17.356], [-2.209, 5.349, 17.348], [-5.119, 8.267, 17.348], [0.657, 5.245, 17.972], [-2.307, 8.182, 18.007], [-5.216, 11.096, 17.958], [3.477, 5.193, 18.621], [0.565, 8.106, 18.65], [-2.36, 11.029, 18.636], [-0.999, 3.64, 19.176], [-3.915, 6.56, 19.231], [-6.822, 9.457, 19.194], [1.627, 3.345, 19.926], [-1.287, 6.263, 19.938], [-4.203, 9.18, 19.953], [1.497, 6.123, 20.292], [-1.426, 9.043, 20.312], [-4.338, 11.955, 20.286], [-0.098, 1.623, 21.103], [-3.016, 4.527, 21.093], [-5.933, 7.448, 21.091], [-0.251, 4.37, 21.84], [-3.138, 7.324, 21.899], [-6.076, 10.222, 21.865], [2.548, 4.259, 22.181], [-0.372, 7.152, 22.222], [-3.292, 10.097, 22.228], [-2.139, 2.505, 23.006], [-5.022, 5.412, 22.992], [-7.946, 8.328, 22.988]]}}], "notes_on_the_results": {"notes": ["the search could add or remove atoms at the chemical potentials given, as if from a reservoir, and the interface energy includes what that gained; had the two crystals been their only source, with pure elements left over, the same cells would give 1.46 J/m², or less if those elements reacted in turn"]}, "run_times": ["structure search with the learned potential PET-MAD, 2 runs (63 to 133 atoms): 527 to 1,099 s each on 16 vCPUs (AMD EPYC).", "r²SCAN relaxation in our DFT code, 2 runs (63 to 133 atoms): 83 to 172 s each on 16 vCPUs (Intel Xeon).", "r²SCAN single point in our DFT code (63 atoms): 160 s on 16 vCPUs (Intel Xeon).", "r²SCAN single point in our DFT code (133 atoms): 88 s on 16 vCPUs (AMD EPYC)."]}